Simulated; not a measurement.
{"film": "amorphous Al₃O₃N", "gas": "Ne", "method": "Plane-wave PAW DFT in VASP 6.6.1, at Γ, in fixed periodic cells with one neutral molecule or atom of the gas. The learned potential PET-MAD-S 1.6, with D3, proposed the sites and paths, and chose the optimiser's steps. Any structure here was then relaxed on r²SCAN+rVV10's own forces, with a cutoff of 400 eV and VASP's standard PAW datasets for most non-metals. Those settings also gave the vibrations, and leave multiple bonds such as N₂'s about 1% too long. Energies are single points at those structures, with more accurate datasets and a cutoff of 600 eV, in r²SCAN+rVV10, rev-vdW-DF2, PBE0-D3(BJ) and r²SCAN. The last lacks long-range dispersion, and any of them may prefer another site or path than the first's. Spin is assumed to be absent. Energies have no zero-point or thermal term, unless they say so.", "cells": "The film is modelled by 6 periodic cells, with no surface, which were chosen from 12 for a low energy and a wide gap. First the learned potential PET-MAD-S 1.6 quenched them from the melt at a median of about 60 K/ps, with springs to keep hot anions from pairing. r²SCAN, in an earlier build of our DFT code, then aged each by keeping whichever of over 100 local disturbances lowered it, and r²SCAN+rVV10 relaxed it to zero stress. This case tried 5 of them, with their atoms relaxed again in VASP.", "check_against_measurements": "This case has no verdict of its own. r²SCAN+rVV10's medians, with zero-point energy, were compared with measurements by marks that were set beforehand. Plain, melt-quenched amorphous SiO₂ passes, against silica glass. For He, Ne, H₂, O₂, Ar and N₂ the barriers to diffusion are off by 0.11 eV (14%) on average, and the permeabilities, at 200 to 1,000 °C, by a factor of 5. With Kr too, the permeabilities' activation energies are off by 0.16 eV (19%). Ar's barriers are too high, and O₂'s and N₂'s too low. SiO₂ of ordinary density that was built by bond switching is too open: its permeabilities are about 30 times too high, and their activation energies just miss their mark of 25%. A looser set of four barriers to diffusion, whose real films may differ from these cells, is off by 44%, and misses its mark of 35%. He's in amorphous ZrSiO₄ is within 1%, and water's is too low by under 10% in SiO₂ and by about a quarter in porous SiCOH, but H₂'s in hydrogenated carbon is six times too high. Against membranes that probably have pores or defects, with no mark, the activation energies of He and H₂ in SiC:H are six to eight times too high, and in the most methylated SiCOH, He's is about 20% too high and CO₂'s a third of the measured one. So a deposited film may pass a gas far more easily than these cells do.", "known_errors": "These are of the barrier to permeation in r²SCAN+rVV10, with percentages of the values' mean size. A case's cells scatter by 0.42 eV (37%) on average, as a standard deviation, so a median of five is itself rough. In cells of 22 films, nearly all of light elements, eight k-points or single points in a second code (our DFT code) each moved it by under 0.01 eV (under 1%) on average. Relaxing at the final settings moved it by 0.02 eV (1%), mostly through one cell that fell by a fifth. In the learned potential, eight copies of the cell with one molecule lowered it by 0.04 eV (3%) on average, and by up to 0.12 eV, in the 20 that converged. A harder search from another seed gave the same value, to 0.03 eV, in 24 of 28 cells, a lower one in two, a higher one in one, and no path in one. ", "film_alone": {"atoms_in_a_cell": {"Al": 48, "N": 16, "O": 48}, "density_g_per_cm3": 3.17, "median_gap_at_Γ_eV": {"r²SCAN+rVV10": 3.64, "rev-vdW-DF2": 3.13, "PBE0-D3(BJ)": 5.35, "r²SCAN": 3.71}}, "definitions": "A cell's path is the lowest that was found on which the gas can go on without end, in any one direction, through the periodic film. A window is a narrow place between two voids, and a top is a maximum of the energy along a path. The barrier to permeation is the highest top's energy minus the free gas's, and is negative where the whole path lies below that. The barrier to diffusion is that top's energy minus the cell's lowest site's, for a gas that has come to equilibrium among the sites. The gas has to stay whole, with no new covalent bond, though it may bind to a metal's ion, and H₂O, NH₃, HF and H₂ to any cation. Nothing here includes pinholes, cracks, grain boundaries, pores wider than a cell or transport after a reaction, any of which can carry far more in a real film. The potential searched the windows, dropping any hop in which the gas reacts, and it alone shows that a path joins up. DFT converged those of its tops that could be the highest, and their rivals, and then relaxed to both sides of the highest. A ring is a loop of the film's bonds at that top. The gas is followed in straight lines from the top to the minima on both sides, and may cross the smallest ring well before or after the top, which counts only if that ring is still whole. A larger ring is also named if one was found around the gas at the top. A top's lowest vibration is taken for the one along the path, and is left out. The gas's vibrations are harmonic, with the film held. One whose force constant is negative or under 0.05 eV/Å² is listed as soft, and is raised to that wherever it's used. The film's strain energy is that of its atoms as they stand, with the gas taken away, minus the relaxed film's. Two of the film's atoms count as bonded up to 0.33 Å beyond their covalent radii's sum, but not a metal to a metal, Si or Ge, nor two cations that only share an edge. A bond is listed as broken or made only if their distance also changes by more than 0.5 Å.", "cells_with_a_value": 5, "doubts": ["Some of these results are doubtful; see the notes after them."], "median_barrier_to_permeation_eV": {"r²SCAN+rVV10": 2.96, "rev-vdW-DF2": 3.31, "PBE0-D3(BJ)": 3.09, "r²SCAN": 3.1}, "methods_with_dispersion_agree_on_that": {"on_the_sign": true, "spread_eV": 0.35, "as_a_percent_of_r²SCAN+rVV10's": 12}, "median_barrier_to_diffusion_eV": {"r²SCAN+rVV10": 2.42, "rev-vdW-DF2": 2.52, "PBE0-D3(BJ)": 2.36, "r²SCAN": 2.4}, "r²SCAN+rVV10's_medians_with_the_gas's_zero-point_energy_eV": {"permeation": 3.01, "diffusion": 2.43}, "rough_permeability": {"about": "By transition-state theory at each cell's highest top alone: (kT/h) × (q_top/q_gas) × exp(−E/kT) × L²/(3V) ÷ RT. E is the barrier to permeation with no zero-point energy, L the path's repeat and V the cell's volume. q_top is the partition function of the gas's vibrations there, less the lowest, and q_gas the free ideal gas's in a unit volume, both from the bottoms of their wells. Every method takes r²SCAN+rVV10's vibrations. For a dilute gas, the flux through a film is this times the difference in pressure, divided by the thickness. It leaves out other paths and tops, tunnelling, the film's own motion and any change in the film on heating. It's therefore uncertain by a power of ten at best, and by many where the barrier is high, the film is cold or the cells differ.", "median_log10_of_mol_per_m_s_Pa": {"25 °C": {"r²SCAN+rVV10": -64.4, "rev-vdW-DF2": -70.3, "PBE0-D3(BJ)": -66.6, "r²SCAN": -66.9}, "200 °C": {"r²SCAN+rVV10": -45.8, "rev-vdW-DF2": -49.4, "PBE0-D3(BJ)": -47.1, "r²SCAN": -47.3}, "400 °C": {"r²SCAN+rVV10": -36.4, "rev-vdW-DF2": -38.9, "PBE0-D3(BJ)": -37.2, "r²SCAN": -37.3}}, "r²SCAN+rVV10's_in_each_cell": {"25 °C": [-73.1, -50.9, -65.5, -64.4, -64.4], "200 °C": [-51.2, -37.3, -46.4, -45.8, -45.7], "400 °C": [-40.1, -30.4, -36.7, -36.4, -36.3]}}, "by_cell": {"cell 1": {"search": "The potential tried 73 windows and relaxed 101 hops among 42 sites, in 39,596 force calls. The path repeats after 14.8 Å. DFT was run at 5 of its 8 tops, and at 3 of rival paths.", "highest_top": {"energy_above_the_free_gas_eV": {"r²SCAN+rVV10": 3.47, "rev-vdW-DF2": 3.65, "PBE0-D3(BJ)": 3.62, "r²SCAN": 3.62}, "r²SCAN+rVV10": {"it_is": "the highest of a few structures that were relaxed across the path, as no saddle converged near the proposed one", "zero-point_energy_above_the_free_gas's_eV": 0.05, "gas's_wavenumbers_per_cm": [300, 450], "nearest_contacts_Å": "Ne···Al 2.12, Ne···O 2.16, Ne···O 2.20, Ne···O 2.25, Ne···Al 2.54, Ne···Al 2.55", "gas's_Bader_charge": -0.08, "from_its_centre_to_the_untouched_film's_nearest_atom_Å": 1.12, "film's_largest_move_Å": "O 1.08", "film's_strain_energy_eV": 1.97, "film's_bonds_changed": {"broken": {"Al–O": 1}, "made": {"Al–O": 1}}, "film's_atoms_within_4_Å_of_that_centre": "Al 1.33 1.53 0.64; O 1.04 -1.44 1.23; O -1.79 -0.03 -1.28; O 0.10 2.14 -0.70; Al -0.57 -1.66 1.84; Al -0.51 -0.79 -2.37; O -1.76 -0.37 1.84; N 2.73 0.55 -0.23; Al -1.70 1.78 -1.44; O -0.46 2.13 1.96; Al 2.70 -1.12 0.50; N -0.56 -2.53 -1.50; N 1.43 -0.96 -2.56; O 1.73 0.82 2.43; O -0.54 1.06 -3.04; Al -1.33 0.99 2.91; Al 1.38 -2.62 -1.58; Al 2.75 0.32 -2.08; Al 0.58 2.39 -2.47; Al -3.42 -0.48 -0.85; Al 1.75 -0.89 3.02; Al -1.86 -3.15 -0.21; O 2.63 -2.68 -0.33; O 0.17 -1.64 3.42; O 2.04 3.01 1.18; N -1.25 -3.31 1.49; O -2.39 3.09 -0.02; O 2.34 2.02 -2.44; Al -3.52 0.19 1.88"}}, "barrier_to_diffusion_eV": {"r²SCAN+rVV10": 2.92, "rev-vdW-DF2": 2.88, "PBE0-D3(BJ)": 2.91, "r²SCAN": 2.92}, "the_step_across_that_top_in_r²SCAN+rVV10": {"gas's_move_Å": 2.8, "film's_largest_move_Å": 0.6, "smallest_ring_found_that_the_gas_passes_through": "Al₆N₃O₃", "top_above_the_minima_on_its_two_sides,_at_the_relaxations'_settings_eV": [0.22, 1.23]}}, "cell 2": {"search": "The potential tried 71 windows and relaxed 12 hops among 28 sites, in 8,665 force calls. The path repeats after 10.4 Å. DFT was run at 2 of its 6 tops, and at 0 of rival paths.", "highest_top": {"energy_above_the_free_gas_eV": {"r²SCAN+rVV10": 2.15, "rev-vdW-DF2": 2.28, "PBE0-D3(BJ)": 2.29, "r²SCAN": 2.3}, "r²SCAN+rVV10": {"it_is": "a converged saddle", "zero-point_energy_above_the_free_gas's_eV": 0.04, "gas's_wavenumbers_per_cm": [290, 410], "nearest_contacts_Å": "Ne···O 2.22, Ne···Al 2.28, Ne···O 2.32, Ne···O 2.33, Ne···O 2.51, Ne···N 2.53", "gas's_Bader_charge": -0.08, "from_its_centre_to_the_untouched_film's_nearest_atom_Å": 1.8, "film's_largest_move_Å": "O 1.56", "film's_strain_energy_eV": 0.98, "part_of_that_which_stays_once_the_film_is_relaxed_without_the_gas_eV": 0.59, "film's_bonds_changed": {"broken": {"Al–O": 2}, "made": {"Al–O": 3}}, "film's_atoms_within_4_Å_of_that_centre": "O -1.06 1.94 0.25; Al 0.05 -1.86 -1.32; O 1.64 -0.99 -1.30; O 0.11 -2.27 0.51; O -2.23 -0.72 0.89; N 2.02 1.52 -0.02; Al -1.00 -1.54 1.82; Al 0.61 2.62 0.36; O -0.67 -0.02 2.68; O -1.69 -1.52 -1.61; Al -2.20 1.07 1.46; Al -1.06 2.19 -1.54; Al 2.99 -0.07 -0.08; O -1.58 0.94 -2.74; Al 1.76 -2.72 1.13; Al 2.04 2.26 -1.77; N 0.49 3.21 -1.49; Al -3.24 -1.52 -0.27; N 3.09 -1.43 1.32; Al 2.57 -0.55 -2.76; Al -2.65 -0.53 -2.75; O -3.57 1.49 0.28; O 0.35 -2.70 -2.82"}}, "barrier_to_diffusion_eV": {"r²SCAN+rVV10": 1.33, "rev-vdW-DF2": 1.29, "PBE0-D3(BJ)": 1.32, "r²SCAN": 1.33}, "the_step_across_that_top_in_r²SCAN+rVV10": {"gas's_move_Å": 3.1, "film's_largest_move_Å": 0.4, "smallest_ring_found_that_the_gas_passes_through": "Al₅NO₄", "top_above_the_minima_on_its_two_sides,_at_the_relaxations'_settings_eV": [0.73, 0.06]}}, "cell 3": {"search": "The potential tried 73 windows and relaxed 47 hops among 31 sites, in 22,835 force calls. The path repeats after 14.8 Å. DFT was run at 2 of its 7 tops, and at 1 of rival paths.", "highest_top": {"energy_above_the_free_gas_eV": {"r²SCAN+rVV10": 3.03, "rev-vdW-DF2": 3.31, "PBE0-D3(BJ)": 3.13, "r²SCAN": 3.15}, "r²SCAN+rVV10": {"it_is": "a converged saddle", "zero-point_energy_above_the_free_gas's_eV": 0.04, "gas's_wavenumbers_per_cm": [280, 430], "nearest_contacts_Å": "Ne···Al 2.10, Ne···O 2.22, Ne···O 2.27, Ne···O 2.35, Ne···N 2.46, Ne···Al 2.49", "gas's_Bader_charge": -0.09, "from_its_centre_to_the_untouched_film's_nearest_atom_Å": 1.07, "film's_largest_move_Å": "O 1.32", "film's_strain_energy_eV": 1.46, "film's_bonds_changed": {"broken": {"Al–O": 1}}, "film's_atoms_within_4_Å_of_that_centre": "Al 0.93 -1.59 -1.02; O -0.39 2.18 -0.15; O -0.81 -1.98 -0.78; O 2.00 -1.18 0.37; N 0.24 0.45 2.41; Al -2.25 -0.88 -0.61; Al -0.64 1.90 1.49; O 1.13 -0.32 -2.30; Al -0.58 1.88 -1.82; O -2.08 0.57 -1.59; Al 1.81 -0.45 2.01; Al -1.28 -0.76 2.60; N -2.81 -0.80 1.18; O 1.31 2.37 -1.94; O -2.24 1.51 2.06; Al 2.48 0.95 -2.58; O -0.52 1.23 -3.52; Al 2.34 2.95 -0.54; O 3.40 1.48 -1.01; O 3.43 0.28 1.79; N 1.63 -3.06 -1.83; Al 0.23 -0.46 -3.92"}}, "barrier_to_diffusion_eV": {"r²SCAN+rVV10": 2.42, "rev-vdW-DF2": 2.52, "PBE0-D3(BJ)": 2.36, "r²SCAN": 2.4}, "the_step_across_that_top_in_r²SCAN+rVV10": {"gas's_move_Å": 2.3, "film's_largest_move_Å": 1.5, "smallest_ring_found_that_the_gas_passes_through": "Al₅NO₄", "top_above_the_minima_on_its_two_sides,_at_the_relaxations'_settings_eV": [1.98, 0.4]}}, "cell 4": {"search": "The potential tried 74 windows and relaxed 41 hops among 33 sites, in 20,284 force calls. The path repeats after 10.8 Å. DFT was run at 2 of its 4 tops, and at 5 of rival paths.", "highest_top": {"energy_above_the_free_gas_eV": {"r²SCAN+rVV10": 2.94, "rev-vdW-DF2": 3.35, "PBE0-D3(BJ)": 3.03, "r²SCAN": 3.05}, "r²SCAN+rVV10": {"it_is": "a structure that was relaxed across the path, where the energy was still rising", "zero-point_energy_above_the_free_gas's_eV": 0.05, "gas's_wavenumbers_per_cm": [320, 450], "nearest_contacts_Å": "Ne···Al 2.04, Ne···O 2.18, Ne···N 2.28, Ne···O 2.28, Ne···O 2.48, Ne···O 2.49", "gas's_Bader_charge": -0.08, "from_its_centre_to_the_untouched_film's_nearest_atom_Å": 1.84, "film's_largest_move_Å": "Al 1.43", "film's_strain_energy_eV": 1.25, "part_of_that_which_stays_once_the_film_is_relaxed_without_the_gas_eV": 0.69, "film's_bonds_changed": {"broken": {"Al–O": 5}, "made": {"Al–O": 4}}, "film's_atoms_within_4_Å_of_that_centre": "Al -0.74 1.72 -0.82; O 0.20 -1.21 1.81; N 1.04 2.03 -0.09; O -1.75 -1.42 -0.34; O -0.88 0.64 -2.23; O -2.12 1.29 0.16; O 2.20 -1.02 -0.54; Al 1.71 -1.82 0.93; Al -0.88 -2.32 0.97; Al 2.49 0.83 -0.76; Al -1.78 -1.11 -2.13; Al -3.01 -0.40 0.46; Al 1.31 2.23 1.76; O 0.61 -3.11 0.30; O 2.00 0.45 -2.56; Al 0.45 0.13 -3.28; O 1.40 0.89 3.00; O -0.25 -1.54 -3.09; Al 1.19 -0.99 3.26; O 3.49 0.69 0.83; O -2.82 -0.55 2.28; N -0.72 3.40 -1.62; Al 1.08 3.63 -1.09"}}, "barrier_to_diffusion_eV": {"r²SCAN+rVV10": 2.34, "rev-vdW-DF2": 2.52, "PBE0-D3(BJ)": 2.26, "r²SCAN": 2.3}}, "cell 5": {"search": "The potential tried 72 windows and relaxed 35 hops among 35 sites, in 16,451 force calls. The path repeats after 15.2 Å. DFT was run at 1 of its 6 tops, and at 5 of rival paths.", "highest_top": {"energy_above_the_free_gas_eV": {"r²SCAN+rVV10": 2.96, "rev-vdW-DF2": 3.1, "PBE0-D3(BJ)": 3.09, "r²SCAN": 3.1}, "r²SCAN+rVV10": {"it_is": "a converged saddle", "zero-point_energy_above_the_free_gas's_eV": 0.05, "gas's_wavenumbers_per_cm": [280, 490], "nearest_contacts_Å": "Ne···O 2.12, Ne···O 2.15, Ne···O 2.29, Ne···Al 2.30, Ne···Al 2.32, Ne···Al 2.42", "gas's_Bader_charge": -0.08, "from_its_centre_to_the_untouched_film's_nearest_atom_Å": 1.61, "film's_largest_move_Å": "O 0.69", "film's_strain_energy_eV": 1.24, "film's_bonds_changed": "none", "film's_atoms_within_4_Å_of_that_centre": "O 0.93 1.68 0.91; O -0.49 -1.98 0.67; O -0.64 -0.69 -2.09; Al -0.87 1.84 1.07; Al -0.39 1.10 -2.00; Al -0.02 -2.19 -1.02; O 1.72 -1.39 -1.12; N -1.48 2.00 -0.82; Al 1.75 0.67 2.24; O 2.59 -0.53 1.27; O 0.13 0.41 2.94; O -2.51 0.94 1.34; Al 2.10 -2.23 0.47; Al 1.70 2.59 -0.35; O 1.06 2.24 -1.95; Al -3.05 1.16 -0.39; Al -1.80 -2.35 1.68; Al -2.25 -1.36 -2.36; O -3.36 -0.40 -1.30; O -1.71 -2.88 -1.59; O 1.11 -3.54 -0.41; O -0.51 1.22 -3.77"}}, "barrier_to_diffusion_eV": {"r²SCAN+rVV10": 2.86, "rev-vdW-DF2": 2.81, "PBE0-D3(BJ)": 2.84, "r²SCAN": 2.87}, "the_step_across_that_top_in_r²SCAN+rVV10": {"gas's_move_Å": 6.2, "film's_largest_move_Å": 0.4, "smallest_ring_found_that_the_gas_passes_through": "Al₅NO₄", "top_above_the_minima_on_its_two_sides,_at_the_relaxations'_settings_eV": [1.05, 2.0]}}}, "notes_on_the_results": {"doubts": ["The relaxations from the two sides of cell 4's highest top ended in about the same place, so DFT hasn't shown what it joins.", "At cell 4's highest top, no saddle was accepted, and the energy was still rising along the proposed direction, so that value could be too low or too high."]}, "run_times": ["r²SCAN+rVV10 relaxation and vibrations of the free gas, in VASP (1 atoms): 50 s on 16 vCPUs (AMD EPYC).", "single points in r²SCAN+rVV10, then rev-vdW-DF2, then r²SCAN, then PBE0-D3(BJ), in VASP, 16 runs (1 to 113 atoms): 209 to 1,824 s each on 16 vCPUs (AMD EPYC, Intel Xeon).", "r²SCAN+rVV10 relaxation of the film alone, in VASP, 10 runs (112 atoms): 139 to 666 s each on 16 vCPUs (AMD EPYC, Intel Xeon).", "the search for sites and paths with the learned potential PET-MAD-S 1.6, 5 runs (113 atoms): 1,724 to 7,557 s each on 16 vCPUs (AMD EPYC).", "r²SCAN+rVV10 relaxation of the gas at a site, in VASP, 12 runs (113 atoms): 115 to 244 s each on 16 vCPUs (AMD EPYC, Intel Xeon).", "r²SCAN+rVV10 search for the saddle at a top, in VASP, 26 runs (113 atoms): 295 to 3,259 s each on 16 vCPUs (AMD EPYC, Intel Xeon).", "r²SCAN+rVV10 relaxations from both sides of the highest top, in VASP, 5 runs (113 atoms): 841 to 2,024 s each on 16 vCPUs (AMD EPYC, Intel Xeon).", "single points in r²SCAN+rVV10, in VASP, 10 runs (112 atoms): 137 to 351 s each on 16 vCPUs (AMD EPYC, Intel Xeon).", "r²SCAN+rVV10 vibrations of the gas in the held film, in VASP, 10 runs (113 atoms): 259 to 492 s each on 16 vCPUs (AMD EPYC, Intel Xeon)."]}